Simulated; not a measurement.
{"formula": "MgZn2O3", "space_group": "Imm2", "property": "Seebeck coefficient against doping and temperature", "of": {"carriers": "electrons"}, "method": {"name": "Boltzmann equation at a constant relaxation time, on HSE06's bands with spin–orbit coupling, as our own script fitted them to its levels and r²SCAN's", "program": "The DFT code and BoltzTraP2 26.3.1"}, "notes": ["BoltzTraP2 interpolated the bands from 348 k-points that symmetry leaves distinct, and misses further points near the edges by about 1 meV.", "Each mass is that of one parabolic band with as many electrons and the same conductivity or Seebeck coefficient.", "The values without an axis are for grains of all orientations side by side.", "While one sign of carrier conducts, the coefficient depends on how the relaxation time changes with energy, and not on its length. The second set of values has scattering in proportion to the density of states, which in doped crystals missed measurements by more, nearly always falling short, and sometimes had the wrong sign.", "The highest power factor is sought among the dopings of 10¹⁷ to 10²¹ per cm³ that give the coefficient the carriers' own sign, and leave the Fermi level within 0.5 eV of the gap.", "Doping only moves the Fermi level in the static crystal's bands, which is crude at 10²¹ per cm³. Phonon drag and polarons are left out, and whether the crystal can be so doped or so heated isn't calculated.", "The remaining notes are on the crystal's structure and ground state.", "The gap of an oxide of Zn, Cd, In or tetravalent Sn in r²SCAN is often half the real one."], "caution": "Some of these results are doubtful; see the notes after them.", "structure": {"cell": {"a": 3.231, "b": 9.662, "c": 4.536}, "sites": [["Mg", "2a", 0, 0, 0], ["Zn", "4d", 0, 0.3333, 0.9961], ["O", "2b", 0, 0.5, 0.7443], ["O", "4d", 0, 0.1656, 0.7481]], "relaxed_in": "r²SCAN", "starting_structure": "a calculated one from the Alexandria database"}, "values": {"net_doping_per_cm3": [1e+18, 1e+19, 1e+20, 1e+21], "seebeck_coefficient_microvolt_per_K": {"300 K": [-338, -156, -43, null], "600 K": [-428, -235, -82, null], "900 K": [-482, -286, -117, null]}, "seebeck_coefficient_with_scattering_by_density_of_states_microvolt_per_K": {"300 K": [-289, -117, -24, null], "600 K": [-378, -190, -51, null], "900 K": [-430, -237, -77, null]}, "seebeck_coefficient_by_axis_microvolt_per_K": {"a": {"300 K": [-338, -155, -42, null], "600 K": [-428, -235, -82, null], "900 K": [-481, -286, -117, null]}, "b": {"300 K": [-338, -156, -43, null], "600 K": [-428, -236, -83, null], "900 K": [-482, -287, -117, null]}, "c": {"300 K": [-338, -155, -43, null], "600 K": [-428, -235, -83, null], "900 K": [-482, -287, -117, null]}}, "conductivity_over_relaxation_time_1e18_per_ohm_m_s": {"300 K": [0.093, 0.92, 8.4, null], "600 K": [0.09, 0.89, 8.3, null], "900 K": [0.087, 0.86, 8.1, null]}, "conductivity_over_relaxation_time_by_axis_1e18_per_ohm_m_s": {"a": {"300 K": [0.095, 0.94, 8.6, null], "600 K": [0.092, 0.91, 8.5, null], "900 K": [0.089, 0.88, 8.3, null]}, "b": {"300 K": [0.091, 0.9, 8.3, null], "600 K": [0.089, 0.88, 8.2, null], "900 K": [0.086, 0.85, 8.1, null]}, "c": {"300 K": [0.092, 0.91, 8.3, null], "600 K": [0.089, 0.88, 8.2, null], "900 K": [0.086, 0.86, 8.1, null]}}, "fermi_level_above_the_conduction_band_bottom_eV": {"300 K": [-0.03, 0.04, 0.25, null], "600 K": [-0.13, 0.01, 0.24, null], "900 K": [-0.24, -0.05, 0.22, null]}, "conductivity_mass_in_electron_masses": {"300 K": [0.3, 0.31, 0.34, null], "600 K": [0.31, 0.32, 0.34, null], "900 K": [0.32, 0.33, 0.35, null]}, "seebeck_mass_in_electron_masses": {"300 K": [0.3, 0.3, 0.31, null], "600 K": [0.3, 0.3, 0.31, null], "900 K": [0.3, 0.3, 0.31, null]}, "highest_power_factor_over_relaxation_time_1e10_W_per_m_K2_s": {"300 K": 2.3, "600 K": 6.2, "900 K": 11}, "doping_at_that_power_factor_per_cm3": {"300 K": 1e+19, "600 K": 4e+19, "900 K": 8e+19}, "seebeck_coefficient_at_that_power_factor_microvolt_per_K": {"300 K": -130, "600 K": -134, "900 K": -133}, "gap_of_these_bands_eV": 3.21}, "ground_state": {"method": "r²SCAN", "program": "dft", "energy_above_hull_meV_per_atom": 47, "magnetic_order": "none"}, "notes_on_the_results": {"notes": ["The bands are r²SCAN's, corrected by a fit to HSE06's own levels at 69 k-points. Near the edges the fit misses a point that is left out of it by about 2 meV, on average.", "The bands have a gap of 3.21 eV, against a gap of 1.98 eV in r²SCAN with spin–orbit coupling.", "Within 0.3 eV of their bottom, the conduction bands have minima at Γ (one valley).", "A null Seebeck coefficient at one doping is where the Fermi level would lie over 0.5 eV beyond the gap, which wasn't calculated."], "on_the_method": {"known_error": "In our only tests with gaps over 1 eV in r²SCAN, on three oxides and TiCoSb, whose gaps reach 2.2 eV, it fell short of all 14 measured coefficients, typically by a third."}}, "run_times": {"this_property": ["r²SCAN+SOC single point with band energies, 3 runs (6 atoms, 128 k-points): from 10 s (bands at 81 k-points) to 15 s (bands at 176 k-points) on 16 vCPUs (AMD EPYC), summing to 36 s.", "r²SCAN+SOC single point with band energies, 2 runs (6 atoms, 128 k-points, bands at 21 k-points): 13 to 14 s each on 4 vCPUs (AMD EPYC).", "Gaussian-process model of a hybrid's correction to the bands, 3 runs: 2 to 3 s each on 4 vCPUs (Intel Xeon), summing to 7 s.", "HSE06+SOC single point with band energies, 2 runs (6 atoms, 72 k-points, light settings): 49 s (bands at 20 k-points) and 59 s (bands at 28 k-points) on 16 vCPUs (AMD EPYC).", "BoltzTraP2, band interpolation and Boltzmann transport (6 atoms, 12 bands, 348 irreducible k-points): 11 s on 4 vCPUs (Intel Xeon).", "BoltzTraP2, band interpolation and search for valleys (6 atoms, 12 bands, 348 irreducible k-points): 7 s on 4 vCPUs (Intel Xeon).", "Together these used 42 vCPU-minutes."]}}